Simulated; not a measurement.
{"formula": "Cs4Ag3NpBr12", "space_group": "Im-3m", "property": "electric field gradients and quadrupole couplings", "method": {"name": "r²SCAN+U (U = 1 eV on Np)", "program": "dft", "known_error": "In our tests on 74 crystals, none a known magnet or with a U, 83 quadrupole couplings lay typically 10% from the measured ones, but small ones can be far off, and in four salts with nearly degenerate d orbitals Fe's Mössbauer splittings were mostly 1.6 to 3 times too large."}, "notes": ["The gradients are for atoms at rest. Vzz is the tensor's principal value of largest size. A coupling is the size of eQVzz/h, for the isotope's tabulated quadrupole moment Q (Stone, IAEA, INDC(NDS)-0833, 2021). A site's number counts its element's sites in the structure's order.", "Spin–orbit coupling is left out, which can move the gradients at and beside Np. In our tests it moved some heavy elements' by next to nothing, and Bi's in Bi₂Se₃ by over half.", "The gradients are those of the magnetic state, whose order, uneven filling of the orbitals or slight distortion can give a site a gradient or an asymmetry that the structure's symmetry forbids. Where it makes a site's atoms differ, the largest is given. An NQR line leaves out the hyperfine field of that order, which would split it.", "The remaining notes are on the crystal's structure and ground state.", "The ground state's moments on neptunium are the spins alone, without the orbital moments that spin–orbit coupling brings. The real moments on neptunium, and their order, may be quite different, or they may vanish.", "r²SCAN+U can choose the wrong magnetic order, or give one to a crystal that really has none."], "caution": "Some of these results are doubtful; see the notes after them.", "structure": {"cell": {"a": 11.169}, "sites": [["Cs", "8c", 0.25, 0.25, 0.25], ["Ag", "6b", 0, 0.5, 0.5], ["Np", "2a", 0, 0, 0], ["Br", "12d", 0.25, 0, 0.5], ["Br", "12e", 0.2454, 0, 0]], "relaxed_in": "r²SCAN+U (U = 1 eV on Np)", "starting_structure": "a calculated one from the Alexandria database"}, "values": {"sites": {"Cs": {"Vzz_1e21_V_per_m2": 3.5, "asymmetry": 0.0, "isotope": "133Cs", "quadrupole_coupling_size_MHz": 0.291, "highest_NQR_line_MHz": 0.062}, "Ag": {"Vzz_1e21_V_per_m2": -0.74, "asymmetry": 0.0}, "Np": {"Vzz_1e21_V_per_m2": 0.0}, "Br1": {"Vzz_1e21_V_per_m2": 32.3, "asymmetry": 0.0, "Vzz_axis": "along ⟨100⟩ (towards a neighbouring Ag)", "isotope": "79Br", "quadrupole_coupling_size_MHz": 241, "highest_NQR_line_MHz": 120}, "Br2": {"Vzz_1e21_V_per_m2": 13.9, "asymmetry": 0.0, "Vzz_axis": "along ⟨100⟩ (along its bonds to Ag and Np)", "isotope": "79Br", "quadrupole_coupling_size_MHz": 104, "highest_NQR_line_MHz": 51.9}}}, "ground_state": {"method": "r²SCAN+U", "program": "dft", "energy_above_hull_meV_per_atom": 19, "magnetic_order": "ferromagnetic", "kind_of_order_is_decided_in_this_method": false}, "notes_on_the_results": {"notes": ["By Löwdin's projections, Br1's p orbital along the axis of Vzz holds 1.69 electrons, and the two across it 1.90 each on average; Br2's p orbital along the axis of Vzz holds 1.68 electrons, and the two across it 1.81 each on average. These counts move charge from anions to cations, so they compare only between sites with like neighbours, and to about 0.03 electron. In our tests such counts followed large changes of a gradient, but not always those of about 10%.", "At Cs and Ag, a coarser mesh of k-points may change the gradient by up to a quarter, or by 0.04 × 10²¹ V/m² where it is small.", "The remaining notes are on the crystal's structure and ground state.", "The magnetic order is undecided, since the lowest states are too close to rank with confidence.", "The electrons with a U may settle in several states, and this is the lowest that a search found in this cell.", "The crystal comes out as a metal with its U, which suits insulators: a U favours moments, and an order of charges or orbitals that would open a gap can be missed."]}, "run_times": {"this_property": ["r²SCAN+U single point with electric field gradients, 2 runs (20 atoms, spin-polarised): 32 s (5×5×5 k-mesh) and 62 s (7×7×7 k-mesh) on 16 vCPUs (Intel Xeon).", "r²SCAN+U single point (20 atoms, 6×6×6 k-mesh, spin-polarised): 66 s on 16 vCPUs (Intel Xeon).", "Together these used 43 vCPU-minutes."]}}